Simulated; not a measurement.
{"formula": "ZnTa2O6", "space_group": "Pbcn", "property": "point defect", "of": {"defect": "interstitial Ta"}, "method": {"name": "HSE06 supercell at one k-point, with the atoms held where r²SCAN left them after a search in PBEsol, and corrected for its size", "program": "VASP 6.6.1, with our DFT code for the band gap and the permittivities, and pydefect 0.10.1 for the correction", "known_error": "This sort of defect wasn't checked systematically, but donors' levels deeper than 0.1 eV were 0.3 eV from measured ones on average, and anion vacancies' 0.5 eV."}, "notes": ["Charges from +5 to −1 were calculated, in a supercell of 144 atoms whose images lie 10.1 Å apart. There, at one mean-value k-point, away from Γ, VASP relaxed 18 defect structures with PBEsol, and then, with r²SCAN, the best at each charge that the defect held. A relaxation stops, often at its first step in the second functional, once it is predicted to gain under 4 meV more in the first or 8 meV in the second, and that gain is counted. One that runs out of steps may have up to 50 meV left. The size correction (after Kumagai and Oba) uses a static permittivity of 27 to 52 by axis.", "Each charge's spin was chosen at a k-point that splits degenerate levels, and in PBEsol unless another came close there, so a higher one may be the true one. Only its likeliest places were calculated, so a lower one may have been missed. Only the nearest neighbours are listed, so longer bonds may be left out.", "The remaining notes are on the crystal's structure and ground state.", "In a wide-gap oxide of Ti, V, Nb, Ta, Mo or W, the gap in r²SCAN is typically 0 to 15% below the measured edge of absorption, by our tests."], "caution": "Some of these results are doubtful; see the notes after them.", "structure": {"cell": {"a": 4.707, "b": 17.119, "c": 5.059}, "sites": [["Zn", "4c", 0, 0.1022, 0.25], ["Ta", "4c", 0, 0.444, 0.25], ["Ta", "4c", 0, 0.7802, 0.25], ["O", "8d", 0.2187, 0.4646, 0.5719], ["O", "8d", 0.2299, 0.1286, 0.5987], ["O", "8d", 0.239, 0.2106, 0.0738]], "relaxed_in": "r²SCAN", "starting_structure": "a measured one from the Crystallography Open Database"}, "values": {"host_band_gap_eV": 4.65, "stable_charges": [5, 3, 1, 0, -1], "further_charges_may_be_stable": true, "transition_levels": [{"charges": "+5/+3", "above_valence_band_eV": 3.53, "below_conduction_band_eV": 1.12}, {"charges": "+3/+1", "above_valence_band_eV": 4.05, "below_conduction_band_eV": 0.6}, {"charges": "+1/0", "above_valence_band_eV": 4.41, "below_conduction_band_eV": 0.25}, {"charges": "0/-1", "above_valence_band_eV": 4.47, "below_conduction_band_eV": 0.18}]}, "ground_state": {"method": "r²SCAN", "program": "our DFT code", "energy_above_hull_meV_per_atom": 0, "magnetic_order": "none"}, "notes_on_the_results": {"notes": ["VASP then ran HSE06 on seven of the defect's structures and on the perfect cell, with the atoms held. Those are the states that were stable in r²SCAN or might become so, with any other spin that lay lowest in PBEsol but that neither of the two could hold, and the hybrid hasn't tested any other charge. The valence-band top is the perfect cell's highest level, moved by r²SCAN's step from its k-point to the true top, and the gap of 4.7 eV is HSE06's by our DFT code. These values leave out spin–orbit coupling, which narrows the ground state's gap by 0.09 eV.", "As the Fermi level rises through the gap, the defect's charge goes from +5 to +3, then +1, then 0, then −1. (+5/+3) lies 3.53 eV above the valence-band top and 1.12 eV below the conduction-band bottom. It takes more than one electron at once, but there the charge +4 lies 0.08 eV higher, so near that a negative U isn't shown. (+3/+1) lies 4.05 eV above the valence-band top and 0.60 eV below the conduction-band bottom. It takes more than one electron at once, but there the charge +2 lies 0.03 eV higher, so near that a negative U isn't shown. (+1/0) lies 4.41 eV above the valence-band top and 0.25 eV below the conduction-band bottom. (0/−1) lies 4.47 eV above the valence-band top and 0.18 eV below the conduction-band bottom.", "Counting from the valence-band top, the study from r²SCAN's energies, in the same gap, has (+5/+3) at 3.58 eV; (+3/+2) at 3.99 eV; (+2/+1) at 4.03 eV; (+1/0) at 4.26 eV; (0/−1) at 4.34 eV.", "At a charge of +3, it has 6 O at 2.00 to 2.09 Å. At a charge of +1, it has 6 O at 2.01 to 2.15 Å. At a charge of +5, it has 6 O at 1.95 to 2.00 Å. At a charge of 0, with one unpaired electron and 49% of the atoms' spin on three Ta, it has 6 O at 2.03 to 2.16 Å. At a charge of −1, it has 6 O at 2.07 to 2.17 Å.", "At a charge of +2, HSE06 leaves a force of 0.8 eV/Å, net of any in the perfect cell, on an atom of a localised state that misses being stable by 0.03 eV, so that state might gain up to some tenths of an eV by relaxing.", "Where Ta has a partly filled d or f shell, its levels are less sure, since its structures and spins come from semilocal functionals, and a hybrid too can misplace such a shell. At a charge of +5 the correction for the cell's size is 1.0 eV. It takes the charge as a point, and hasn't been tested here at so high a charge, so what rests on that state is less sure than usual.", "In r²SCAN another spin lay about as low at a charge of +1. The hybrid may not have been run with that spin, so such a charge may be more stable than it seems here.", "The charge 0 is stable by only 0.03 eV, which is within this method's error, so it may not be stable at all. In the study in r²SCAN, the last electron at a charge of −1 is bound hardly more deeply, if at all, than one that traps itself in the perfect crystal, which gains perhaps 0.28 eV with its self-interaction avoided. So it may belong or pass to the host, and that charge may not be stable. In such a compound of Ta, HSE06's gap may be too wide as well as too narrow, and the levels' depths err with it."]}, "run_times": {"this_property": ["Our DFT code, r²SCAN single point (36 atoms, 24 k-points): 17 s on 4 vCPUs (AMD EPYC).", "Our DFT code, HSE06 single point with band energies (36 atoms, 18 k-points, bands at 5 k-points): 3.6 min on 16 vCPUs (AMD EPYC).", "Our DFT code, r²SCAN single point with band energies (36 atoms, 50 k-points, bands at 4 k-points): 11 s on 16 vCPUs (AMD EPYC).", "Our DFT code, r²SCAN DFPT Γ-point phonons, permittivity and Born charges with their ground state (36 atoms, 24 k-points, further k-points of its own for the field's response): 2.3 min on 16 vCPUs (AMD EPYC).", "pydefect, finite-size charge corrections, 31 runs: 2 to 5 s each on 4 vCPUs, summing to 92 s.", "Its runs, timed or not, include those on the perfect crystal, and the semilocal search for the defect's structures."]}}